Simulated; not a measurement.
{"formula": "CaCo3(P2O7)2", "space_group": "P2_1/c", "property": "band gap and magnetic moments under pressure", "method": {"name": "r²SCAN+U (U = 2.3 eV on Co), from cells of slightly less and more volume with the shape and atoms relaxed, at 0 K", "program": "dft", "known_error": "In our tests of r²SCAN on nine mostly stiff crystals without moments, the gap's dE/d ln V was on average 1.0 eV from the measured one and its dE/dP 7 meV per GPa, though a soft crystal's error per GPa can be many times that, and those tests say nothing of a magnet's slopes."}, "notes": ["The remaining notes are on the crystal's structure and ground state.", "In our tests on oxides, the gap in r²SCAN with a U missed measured ones by 0.5 eV on average, and was about as often too wide as too narrow.", "r²SCAN+U can choose the wrong magnetic order, or give one to a crystal that really has none."], "caution": "Some of these results are doubtful; see the notes after them.", "values": {"gap_slope_with_pressure_meV_per_GPa": -9.9, "gap_slope_with_log_volume_eV": 0.99, "least_direct_gap_slope_with_log_volume_eV": 0.98, "log_moment_slope_with_log_volume": 0.01, "hydrostatic_bulk_modulus_GPa": 100}, "structure": {"cell": {"a": 7.375, "b": 7.649, "c": 9.469, "beta": 111.85}, "sites": [["Ca", "2a", 0, 0, 0], ["Co", "2b", 0.5, 0, 0], ["Co", "4e", 0.3128, 0.1275, 0.4743], ["P", "4e", 0.0969, 0.0655, 0.7041], ["P", "4e", 0.3796, 0.7044, 0.1917], ["O", "4e", 0.1074, 0.5238, 0.804], ["O", "4e", 0.1194, 0.1925, 0.5893], ["O", "4e", 0.1743, 0.6219, 0.1759], ["O", "4e", 0.2236, 0.118, 0.8692], ["O", "4e", 0.3289, 0.6226, 0.6078], ["O", "4e", 0.4711, 0.5789, 0.1128], ["O", "4e", 0.4912, 0.713, 0.3629]], "relaxed_in": "r²SCAN+U (U = 2.3 eV on Co)", "starting_structure": "a calculated one from the Materials Project"}, "ground_state": {"method": "r²SCAN+U", "program": "dft", "energy_above_hull_meV_per_atom": 0, "band_gap_eV": 3.55, "magnetic_order": "antiferromagnetic"}, "notes_on_the_results": {"notes": ["With 2% less and more volume (steps of 0.02 in ln V), and the shape and atoms relaxed, in the same magnetic order, the pressure changes by +2.12 and −1.90 GPa, which is a bulk modulus of 100 GPa. Each 1% of volume changes a by 0.39%, b by 0.44% and c by 0.21%, and the angles too.", "The r²SCAN+U gap changes by −18 meV when squeezed and by +22 meV when stretched, so dE/d ln V is 0.99 eV and dE/dP is −9.9 meV per GPa.", "The gap stays direct, so the least direct gap has nearly the same slope.", "The integral of the spin density's size, which is 0.41 μB per atom, changes by −0.02% when squeezed and by +0.02% when stretched, so d ln m/d ln V is 0.01.", "A slope of under 1 eV in the volume is within the method's error, so even its sign is unsure."]}, "run_times": {"this_property": ["r²SCAN+U relaxation in a fixed cell, 7 runs (44 atoms, 80 k-points, spin-polarised): from 2.4 min (2 steps) to 6.0 min (6 steps) on 16 vCPUs (AMD EPYC), summing to 31 min.", "r²SCAN+U single point with band energies, 3 runs (44 atoms, 80 k-points, spin-polarised): from 80 s (bands at 41 k-points) to 2.6 min (bands at 53 k-points) on 16 vCPUs (AMD EPYC), summing to 5.6 min.", "Together these used 9.9 vCPU-hours."]}}